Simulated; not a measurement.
{"molecule": "Ru(CO)4(OH2)", "what": "The cross section and rate for the ionisation of aquatetracarbonylruthenium by electrons, with its polarisability, in the gas", "formula": "C4H2O5Ru", "ligands": {"CO": "carbonyl", "OH2": "aqua"}, "about": "Each species is calculated as one molecule in vacuum, in its lowest form found. Molecules are chosen to fill series, and some have never been made.", "series": ["The ions of M(CO)4(OH2), in the gas", "The ions of Ru(CO)4L (L neutral), in the gas"], "method": {"structure": "The lowest form found of the neutral, a singlet, from starts that the learned potential OrbMol-v2 proposed. It was relaxed in ωB97X-D3(BJ), in PySCF.", "cross_section": "The binary-encounter-Bethe (BEB) model of Kim and Rudd (Phys. Rev. A 50, 3954), a formula with no fitted constant, on the binding and kinetic energies of Hartree–Fock orbitals from PySCF 2.15.1. Those are in def2-TZVP. The level with the largest share (99%) of the orbital that ωB97X-D3(BJ)'s ion lacks is moved to ωB97M-V's vertical ionisation energy, as is any that lies above that, and the others keep Hartree–Fock's energies, which are often too deep. The rates depend strongly on those levels, so they're rougher than the peak. It's the total over all the ions that a collision gives, but leaves out excitation followed by autoionisation. Orbitals of like energies are listed together. Atoms beyond Ne have that basis uncontracted, and SBKJC core potentials, after Huo and Kim (Chem. Phys. Lett. 319, 576). Ionisation from those cores is left out.", "on_G₀W₀'s_levels": "The same sum, on ωB97X-D3(BJ)'s orbitals in that basis, with their binding energies from PySCF's G₀W₀ (density-fitted, by analytic continuation), and with no level moved. Each estimates a band of the photoelectron spectrum, without spin–orbit coupling, though beyond about 20 eV a real band often breaks up into satellites. Levels that DFT puts deeper than 40 eV only keep DFT's energies, and are marked so. A level's make-up is Löwdin's, in the free atoms' orbitals.", "dipole_and_polarisability": "ωB97M-V without its VV10 term, in PySCF, with all electrons in x2c-TZVPPall and diffuse functions. The polarisability is the electronic part alone, from the dipole in small static fields."}, "checks_against_measurements": ["On 1 measured peak cross section of a transition metal's compound, BEB on Hartree–Fock's levels is off by 0.30 Å² (2.0%), but that is too few to judge. BEB on G₀W₀'s levels is off by 9.7%.", "The rates, and the cross sections away from the peak, aren't checked.", "On 23 measured first photoelectron bands of transition metals' compounds (mostly closed shells), G₀W₀ is off by a mean of 0.25 eV (2.6%) and at most 0.7 eV, which passes the limit of 5% that was set beforehand. Their deeper levels aren't checked.", "On 16 measured polarisabilities (of hydrides, halides, three metallocenes and OsO4), ωB97M-V is off by a mean of 0.31 Å³ (3.6%), which passes the limit of 6% that was set beforehand, as do its trends. It had no case like this one, so this counts as unchecked."], "vertical_ionisation_energy_eV": {"ωB97M-V": 7.81, "PBE0-D3(BJ)": 7.94, "r²SCAN-D4": 8.01, "B2GP-PLYP-D3(BJ)": 8.17}, "Hartree–Fock_orbitals_[binding_eV,kinetic_eV,electrons]": [[8.5, 50.9, 2, "moved to the ionisation energy"], [8.8, 52.6, 2], [11.4, 63.9, 4], [16.2, 60.6, 2], [16.8, 54.3, 8], [17.1, 53.4, 4], [17.6, 50.9, 10], [18.1, 51.9, 2], [19.0, 54.9, 2], [21.6, 69.0, 6], [21.9, 50.4, 2], [22.1, 63.3, 2], [39.1, 71.7, 2], [40.7, 77.5, 8], [60.5, 59.6, 6], [87.8, 37.2, 2], [309.5, 436.2, 8], [561.7, 794.4, 10]], "BEB_cross_section_Å²": {"8 eV": 0.0317, "10 eV": 0.547, "12 eV": 1.21, "15 eV": 2.34, "20 eV": 4.74, "30 eV": 10.1, "50 eV": 15.3, "70 eV": 17.1, "100 eV": 17.5, "200 eV": 15.0, "500 eV": 9.4, "1000 eV": 5.85}, "its_peak": {"eV": 92, "Å²": 17.6}, "BEB_rate_coefficient_for_Maxwellian_electrons_m³_per_s": {"kT = 2 eV": {"value": 6.3e-16, "with_the_methods'_highest_and_lowest_ionisation_energies": [5.5e-16, 6.3e-16]}, "kT = 3 eV": {"value": 3.8e-15, "with_the_methods'_highest_and_lowest_ionisation_energies": [3.4e-15, 3.8e-15]}, "kT = 5 eV": {"value": 2.1e-14, "with_the_methods'_highest_and_lowest_ionisation_energies": [2e-14, 2.1e-14]}, "kT = 10 eV": {"value": 1e-13, "with_the_methods'_highest_and_lowest_ionisation_energies": [1e-13, 1e-13]}}, "on_G₀W₀'s_levels": {"G₀W₀_levels_[binding_eV,kinetic_eV,electrons,make-up]": [[7.9, 54.3, 4, "48% Ru 4d"], [9.7, 63.9, 4, "76% Ru 4d, 20% O 2p"], [14.4, 62.1, 2, "87% O 2p"], [14.7, 56.2, 4, "42% O 2p, 22% C 2p"], [15.4, 54.3, 12, "62% O 2p, 27% C 2p"], [15.8, 52.0, 8, "49% O 2p, 30% C 2p"], [17.1, 58.3, 2, "70% O 2p"], [18.5, 68.8, 6, "49% O 2p, 21% C 2s"], [18.9, 60.5, 2, "36% O 2p, 28% C 2s"], [20.8, 50.2, 2, "70% O 2p, 27% H 1s"], [34.4, 77.4, 10, "60% O 2s"], [53.6, 60.0, 6, "97% Ru 4p", "DFT's"], [77.0, 37.4, 2, "93% Ru 4s", "DFT's"], [282.9, 435.4, 8, "99% C 1s", "DFT's"], [525.0, 793.7, 10, "100% O 1s", "DFT's"]], "BEB_cross_section_Å²": {"8 eV": 0.0427, "10 eV": 0.764, "12 eV": 1.76, "15 eV": 3.09, "20 eV": 6.9, "30 eV": 13.2, "50 eV": 18.9, "70 eV": 20.7, "100 eV": 20.9, "200 eV": 17.6, "500 eV": 10.9, "1000 eV": 6.73}, "its_peak": {"eV": 87, "Å²": 21.0}, "BEB_rate_coefficient_for_Maxwellian_electrons_m³_per_s": {"kT = 2 eV": 9.1e-16, "kT = 3 eV": 5.3e-15, "kT = 5 eV": 2.8e-14, "kT = 10 eV": 1.4e-13}, "agreement": "Its first level, at 7.79 eV, is within 1% of ωB97M-V's vertical ionisation energy without its spin–orbit shift. Its peak is 20% above that on Hartree–Fock's levels, and its rate at kT = 3 eV is 42% above theirs."}, "in_ωB97M-V": {"dipole_moment_D": 4.4, "mean_polarisability_Å³": 15.9}, "atoms_in_ωB97X-D3(BJ)_Å": "Ru 0.000 0.000 0.000; C 0.475 -1.650 -0.932; O 0.785 -2.621 -1.444; C -1.253 -0.183 1.487; O -1.950 -0.299 2.383; C 1.430 -0.212 1.152; O 2.313 -0.338 1.864; C 0.703 1.728 -0.548; O 1.145 2.739 -0.848; O -1.736 0.275 -1.406; H -2.229 1.071 -1.182; H -1.424 0.388 -2.310", "run_times": ["ωB97X-D3(BJ) relaxations of a neutral species, with its vibrations, and its single points in four functionals and with spin–orbit coupling, and its ions at that structure, its Hartree–Fock orbitals and its dipole in small fields, in PySCF (12 atoms): 2,109 s on 8 vCPUs (AMD EPYC).", "ωB97X-D3(BJ) single points of a neutral and its cation, with the neutral's Hartree–Fock orbitals and G0W0 levels, in PySCF (12 atoms): 189 s on 8 vCPUs (AMD EPYC)."]}